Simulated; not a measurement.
{"formula": "Sr2ScO4", "space_group": "I4/mmm", "property": "Bader charges", "method": {"name": "r²SCAN, with Bader's analysis of the density", "program": "our DFT code", "known_error": "In our tests on over 100 crystals, our DFT code's and VASP's mean charges of an element differed by 0.01 e in the median, and by about 0.3 e at most, in perchlorates, where our DFT code's match a calculation with all the electrons."}, "notes": ["A Bader charge is not an oxidation state: in a salt it's usually smaller, and in an alloy it also counts how the atoms share the space.", "Our own script averages the atoms' charges, and gives any maximum of the density on a bond between two like atoms of a non-metal or metalloid to those atoms.", "Electrons between the atoms, as in an electride, count as an atom's unless the density has a maximum there.", "The remaining notes are on the crystal's structure and ground state.", "r²SCAN can give a metal moments that are too large, or that the real one lacks, and can choose the wrong order."], "caution": "The crystal's structure or ground state is in some doubt; see the notes after the results.", "values": {"mean_charges_e": {"Sr": 1.6, "Sc": 2.05, "O": -1.31}, "mean_basin_volumes_Å3": {"Sr": 17.3, "Sc": 7.8, "O": 15.7}}, "structure": {"cell": {"a": 4.085, "c": 12.607}, "sites": [["Sr", "4e", 0, 0, 0.3598], ["Sc", "2a", 0, 0, 0], ["O", "4c", 0, 0.5, 0], ["O", "4e", 0, 0, 0.1673]], "relaxed_in": "r²SCAN", "starting_structure": "a calculated one from the Alexandria database"}, "ground_state": {"method": "r²SCAN", "program": "our DFT code", "energy_above_hull_meV_per_atom": 111, "magnetic_order": "ferromagnetic"}, "notes_on_the_results": {"notes": ["The remaining notes are on the crystal's structure and ground state.", "The crystal's carriers and moments are those of holes in its anions' p bands. A functional without exact exchange spreads such holes too far, and so can a hybrid on the same symmetric structure. A real crystal would probably trap them, on single anions or in bonds between two, and not be a magnetic metal."]}, "run_times": {"this_property": ["Our DFT code, r²SCAN single point with Bader charges (7 atoms, 800 k-points, spin-polarised): 33 s on 4 vCPUs (AMD EPYC)."]}}